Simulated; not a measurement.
{"formula": "Pt2RhGa", "space_group": "P4/mmm", "property": "orbital make-up of the electronic states", "method": {"name": "r²SCAN, with Löwdin's projections of the states", "program": "our DFT code", "known_error": "In our tests on 61 crystals, our DFT code and VASP agreed within 0.05 eV on a centre and 1 point on a share nine times in ten, but another choice of orbitals often changes a share by 10 to 60% of itself, and typically moves a centre by 0.1 eV, or by 0.3 for an early metal's d and 0.7 for a metal's p."}, "notes": ["Our DFT code projects the states on free atoms' orbitals, made orthogonal by Löwdin's method, and our own script averages over energy, so counts and shares are approximate.", "A shell's centre is the mean energy of the middle 80% of its filled states, over all its element's atoms, and its marks are the means around their 10% and 90% points. Its count includes its share of the bonds, so a formally empty shell has one too.", "Energies are from the Fermi level, and states are counted down to −12 eV, or −17 for Ga 4s and Ga 4p. A shell may have gaps between its marks, so its centre is a mean and needn't be a level. Weight in a distant band can pull a mark far out, and the centre too.", "Densities of states are of both spins, and are converged to about 5%, except beside narrow peaks and in dips. Those at the Fermi level are averaged over about 0.1 eV, so beside a steep edge they take in its tail.", "The rest of the states lies in shells that aren't named, such as most elements' outer s, or in no orbital, as between the atoms. Most metals' empty p shells aren't projected on, so their neighbours' counts and shares take in part of that weight.", "These states are calculated without spin–orbit coupling, which would split Pt 5d."], "values": {"filled_shells": {"Pt 5d": {"electrons_per_atom": 8.9, "centre_eV": -3.58, "lower_mark_eV": -5.9, "upper_mark_eV": -1.1}, "Rh 4d": {"electrons_per_atom": 8.3, "centre_eV": -2.46, "lower_mark_eV": -5.4, "upper_mark_eV": -0.7}, "Ga 4s": {"electrons_per_atom": 1.2, "centre_eV": -6.98, "lower_mark_eV": -9.4, "upper_mark_eV": -0.6}, "Ga 4p": {"electrons_per_atom": 2.1, "centre_eV": -4.62, "lower_mark_eV": -7.4, "upper_mark_eV": -1.6}}, "states_at_the_fermi_level_per_eV_per_atom": 0.66, "mean_states_per_eV_per_atom_in_ranges_from_the_fermi_level": {"−1.5 to 0 eV": 1.17, "−0.3 to 0 eV": 0.67, "0 to 0.3 eV": 0.75, "0 to 1.5 eV": 0.37}, "shares_at_the_fermi_level_percent": {"Pt 5d": 38, "Rh 4d": 35, "Ga 4s": 8, "Ga 4p": 5, "the rest": 15}, "states_at_the_fermi_level_per_eV_per_atom_of_its_element": {"Pt 5d": 0.5, "Rh 4d": 0.93, "Ga 4s": 0.21, "Ga 4p": 0.13}}, "structure": {"cell": {"a": 3.833, "c": 3.96}, "sites": [["Pt", "2e", 0, 0.5, 0.5], ["Rh", "1a", 0, 0, 0], ["Ga", "1c", 0.5, 0.5, 0]], "relaxed_in": "r²SCAN", "starting_structure": "a calculated one from the Alexandria database"}, "ground_state": {"method": "r²SCAN", "program": "our DFT code", "energy_above_hull_meV_per_atom": 27, "magnetic_order": "none"}, "notes_on_the_results": {"notes": ["Within 1.5 eV of the Fermi level the density of states, per eV and atom and averaged over about 0.1 eV, is highest (1.97) at −1.45 eV. It stays above half of that from −1.78 to −0.63 eV, which reaches beyond those 1.5 eV. Within 1.5 eV of the Fermi level it is lowest (0.068) at +1.10 eV.", "The remaining notes are on the crystal's structure and ground state.", "Another structure of this formula, one from Alexandria in space group Fmmm, lies 23 meV per atom below the crystal."]}, "run_times": {"this_property": ["Our DFT code, r²SCAN single point with density of states (4 atoms, 9×9×9 k-mesh, 17×17×17 k-mesh for the density of states): 26 s on 4 vCPUs (Intel Xeon)."]}}